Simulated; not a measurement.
{"material": "P4/nmm TaMoN(001) on Fm-3m ZrN(100)", "family": "joints between two conductors", "design": {"substrate": "ZrN", "film": "TaMoN", "fit": 1}, "method": "One abrupt interface between two stoichiometric slabs in vacuum, at 0 K, with the film strained to the substrate. Indices are on the axes of each space group's standard setting. Each crystal was relaxed beforehand in r²SCAN+rVV10 in VASP. The learned potential PET-MAD ranked its faces and endings, and with D3 chose the arrangement, and but for magnetic metals and some other magnets set the film's thinning and inner displacements and each slab's far face, which DFT holds as they are. r²SCAN+rVV10 in our DFT code (PAW, 480 eV, dipole correction) relaxed up to 6 Å on each side of the interface, and the same atoms of each slab alone, for up to three pairs of endings. The values are those of the pair with the highest work of separation less the cost of its two cuts, which is the potential's less what the bare slabs gain in DFT.", "check_against_measurements": {"summary": "The works were compared with published values for 30 pairs. The 6 pairs of solid elements, whose values rest on estimated surface energies, were 0.27 J/m² off (root mean square), but the 24 of a metal on a carbide, nitride or boride, mostly measured as liquid drops and then raised by 28% (the median by which the solid metals' calculated surface energies exceed their liquids' measured surface tensions), were 1.3 J/m² too high on average, and their differences hardly beat predicting none (1.15 against 1.26 J/m²). The work functions of 41 faces, nearly all of elements, were 0.31 eV off, and 0.11 eV too low on average. Works between other compounds, and the distance, are unchecked. About a fifth of the library was added after this comparison: most of its magnets, ordered alloys and semimetals, every crystal of over 24 atoms, and those with Pr, Nd or a noble gas.", "properties": {"work of separation": {"bar": "missed, with an error in a change of 1.18 J/m², against a bar of 0.45 and 1.44 for predicting no change", "least_change_taken_as_resolved": "1.45 J/m²"}, "contact potential": {"bar": "missed, with an error in a change of 0.41 eV, against a bar of 0.30 and 0.82 for predicting no change", "least_change_taken_as_resolved": "0.45 eV"}}}, "warnings": ["Nothing tests how far the two crystals would react in time, or whether this interface could be grown. Other faces, endings or oxygen contents can give very different values."], "substrate": {"formula": "ZrN", "space_group": "Fm-3m", "lattice_lengths_A": [4.58, 4.58, 4.58], "face": "(100)", "cells_in_the_ending": 1, "outer_planes_before_relaxing": "ZrN, ZrN at 2.3 Å", "on_the_relaxed_bare_face": "each element's outermost atom lies at a depth of 0.0 Å for N and 0.2 Å for Zr", "bare_work_function_eV": 2.15}, "film": {"formula": "TaMoN", "space_group": "P4/nmm", "lattice_lengths_A": [3.072, 3.072, 7.81], "face": "(001)", "cells_in_the_ending": 1, "outer_planes_before_relaxing": "N, Ta at 0.3 Å, Mo at 2.2 Å", "on_the_relaxed_bare_face": "each element's outermost atom lies at a depth of 0.0 Å for N, 0.4 Å for Ta and 2.2 Å for Mo", "note": "The lattice lengths are the unstrained crystal's, and the bare levels the strained film's.", "bare_work_function_eV": 2.73}, "fit": "9 cells of TaMoN(001) on 8 of ZrN(100), with [010] along [001], in 83.9 Å² and 204 atoms; the film is strained by −0.6% and −0.6% in the plane and +0.5% along its normal", "values": {"work_of_separation_J_per_m2": 1.38, "shortest_distance_across_A": 2.27, "contact_potential_eV": 0.59}, "standard_errors": {}, "definitions": {"work_of_separation_J_per_m2": "The energy to part the interface into two relaxed slabs, with the film still strained.", "shortest_distance_across_A": "The shortest distance between an atom of the substrate and one of the film.", "contact_potential_eV": "The film's work function less the substrate's, on the bare faces that join."}, "search": ["the learned potential PET-MAD, with D3's dispersion, relaxed 32 placings, and has a work of separation of 1.29 J/m² for this one", "ZrN ends, before relaxing and in one cell of its face, in ZrN, ZrN at 2.3 Å", "TaMoN ends, before relaxing and in one cell of its face, in N, Ta at 0.3 Å, Mo at 2.2 Å"], "other_endings": [], "bonding": "shortest distance across 2.27 Å (N–Zr, the film's atom first); contacts within 1.17 times their covalent radii and 0.7 Å of both atoms' shortest: N–Zr 6.0 per nm² at 2.27–2.75 Å, Ta–Zr 10.7 per nm² at 3.02–3.37 Å", "structure": {"cell_A": [[6.477, 6.477, 0.0], [-6.477, 6.477, 0.0], [0.0, 0.0, 40.96]], "symbols": "Zr N Zr N Zr N Zr N Zr N Zr N Zr N Zr N Zr N Zr N Zr N Zr N Zr N Zr N Zr N Zr N Zr N Zr N Zr N Zr N Zr N Zr N Zr N Zr N Zr N Zr N Zr N Zr N Zr N Zr N Zr N Zr N Zr N Zr N Zr N Zr N Zr N Zr N Zr N Zr N Zr N Zr N Zr N Zr N Zr N Zr N Zr N Zr N N Ta Mo Mo Ta N N Ta Mo Mo Ta N N Ta Mo Mo Ta N N Ta Mo Mo Ta N N Ta Mo Mo Ta N N Ta Mo Mo Ta N N Ta Mo Mo Ta N N Ta Mo Mo Ta N N Ta Mo Mo Ta N N Ta Mo Mo Ta N N Ta Mo Mo Ta N N Ta Mo Mo Ta N N Ta Mo Mo Ta N N Ta Mo Mo Ta N N Ta Mo Mo Ta N N Ta Mo Mo Ta N N Ta Mo Mo Ta N N Ta Mo Mo Ta N", "substrate_atoms": 96, "positions_from_the_learned_potential_A": [[-1.62, 4.86, 6.74], [-3.23, 6.48, 6.54], [3.24, 9.71, 8.93], [-1.62, 4.86, 8.9], [-1.62, 4.86, 11.2], [-0.0, 3.24, 11.2], [-3.24, 3.24, 13.49], [-1.62, 4.86, 13.49], [-1.6, 4.87, 15.79], [-3.24, 3.24, 15.85], [-3.23, 3.25, 18.04], [-1.63, 4.85, 17.98], [-1.62, 8.1, 6.74], [-3.23, 9.72, 6.54], [-3.24, 6.48, 8.93], [-1.62, 8.1, 8.9], [-1.62, 8.1, 11.2], [-0.0, 6.48, 11.2], [-3.24, 6.48, 13.49], [-1.62, 8.1, 13.49], [-1.6, 8.08, 15.79], [-3.23, 6.48, 15.84], [-3.28, 6.48, 18.08], [-1.62, 8.1, 17.98], [-4.86, 8.1, 6.74], [0.0, 3.24, 6.54], [-0.0, 12.95, 8.93], [-4.86, 8.1, 8.9], [1.62, 1.62, 11.2], [-3.24, 6.48, 11.2], [0.0, 0.0, 13.49], [1.62, 1.62, 13.49], [1.62, 1.63, 15.77], [-0.0, 12.95, 15.81], [-6.47, 6.47, 17.97], [-4.85, 8.11, 18.11], [1.62, 4.86, 6.74], [0.0, 6.48, 6.54], [-0.0, 3.24, 8.93], [1.62, 4.86, 8.9], [1.62, 4.86, 11.2], [3.24, 3.24, 11.2], [0.0, 3.24, 13.49], [1.62, 4.86, 13.49], [1.61, 4.88, 15.79], [0.0, 3.25, 15.84], [0.01, 3.2, 18.09], [1.63, 4.85, 17.98], [1.62, 8.1, 6.74], [0.0, 9.72, 6.54], [-0.0, 6.48, 8.93], [1.62, 8.1, 8.9], [1.62, 8.1, 11.2], [3.24, 6.48, 11.2], [0.0, 6.48, 13.49], [1.62, 8.1, 13.49], [1.6, 8.08, 15.79], [0.0, 6.48, 15.87], [-0.01, 6.47, 18.28], [1.63, 8.1, 17.98], [-4.86, 4.86, 6.74], [-6.47, 6.48, 6.54], [-0.0, 9.71, 8.93], [-4.86, 4.86, 8.9], [1.62, 11.34, 11.2], [3.24, 9.72, 11.2], [-0.0, 9.72, 13.49], [1.62, 11.34, 13.49], [1.62, 11.33, 15.77], [0.0, 9.71, 15.85], [0.0, 9.75, 18.1], [1.63, 11.32, 18.09], [-1.62, 11.34, 6.74], [3.24, 6.48, 6.54], [-3.24, 9.71, 8.93], [-1.62, 11.33, 8.9], [4.86, 4.86, 11.2], [-0.0, 9.72, 11.2], [3.24, 3.24, 13.49], [4.86, 4.86, 13.49], [4.85, 4.85, 15.77], [-3.24, 9.72, 15.85], [-3.23, 9.71, 18.04], [-1.62, 11.33, 18.05], [-1.62, 1.62, 6.74], [-3.23, 3.24, 6.54], [3.24, 6.48, 8.93], [-1.62, 1.62, 8.9], [4.86, 8.1, 11.2], [6.48, 6.48, 11.2], [3.24, 6.48, 13.49], [4.86, 8.1, 13.49], [4.85, 8.1, 15.77], [3.23, 6.48, 15.85], [3.27, 6.48, 18.12], [-1.62, 1.62, 18.06], [2.04, 10.75, 34.42], [2.04, 8.6, 34.05], [2.04, 10.76, 32.22], [2.03, 8.6, 30.72], [2.04, 10.76, 28.88], [2.04, 8.6, 28.54], [2.04, 10.76, 26.62], [2.04, 8.6, 26.28], [2.04, 10.76, 24.44], [2.05, 8.61, 22.96], [2.03, 10.78, 21.04], [2.05, 8.61, 20.81], [-2.28, 6.44, 34.42], [-2.28, 4.28, 34.05], [-2.28, 6.44, 32.22], [-2.28, 4.28, 30.72], [-2.28, 6.44, 28.88], [-2.28, 4.28, 28.54], [-2.28, 6.44, 26.62], [-2.28, 4.28, 26.28], [-2.28, 6.44, 24.44], [-2.29, 4.27, 22.95], [-2.26, 6.44, 21.1], [-2.29, 4.27, 20.78], [-0.12, 8.6, 34.42], [-0.12, 6.44, 34.05], [-0.12, 8.6, 32.22], [-0.13, 6.44, 30.72], [-0.12, 8.6, 28.88], [-0.12, 6.44, 28.54], [-0.12, 8.6, 26.62], [-0.12, 6.44, 26.28], [-0.12, 8.6, 24.44], [-0.12, 6.44, 22.93], [-0.12, 8.59, 21.09], [-0.11, 6.44, 20.64], [4.2, 8.6, 34.42], [4.2, 6.44, 34.05], [4.2, 8.6, 32.22], [4.19, 6.44, 30.72], [4.2, 8.6, 28.88], [4.2, 6.44, 28.54], [4.2, 8.6, 26.62], [4.2, 6.44, 26.28], [4.2, 8.6, 24.44], [4.19, 6.44, 22.94], [4.22, 8.59, 21.05], [4.2, 6.44, 20.69], [-0.12, 4.28, 34.42], [-0.12, 2.12, 34.05], [-0.12, 4.28, 32.22], [-0.13, 2.12, 30.72], [-0.12, 4.28, 28.88], [-0.12, 2.12, 28.54], [-0.12, 4.28, 26.62], [-0.12, 2.12, 26.28], [-0.12, 4.28, 24.44], [-0.12, 2.13, 22.94], [-0.12, 4.29, 21.09], [-0.11, 2.13, 20.71], [2.04, 6.44, 34.42], [2.04, 4.28, 34.05], [2.04, 6.44, 32.22], [2.03, 4.28, 30.72], [2.04, 6.44, 28.88], [2.04, 4.28, 28.54], [2.04, 6.44, 26.62], [2.04, 4.28, 26.28], [2.04, 6.44, 24.44], [2.05, 4.27, 22.96], [2.03, 6.44, 21.09], [2.05, 4.27, 20.8], [6.36, 6.44, 34.42], [-0.12, 10.76, 34.05], [6.35, 6.44, 32.22], [-0.13, 10.76, 30.72], [6.36, 6.44, 28.88], [-0.12, 10.76, 28.54], [6.36, 6.44, 26.62], [-0.12, 10.76, 26.28], [6.36, 6.44, 24.43], [-0.12, 10.75, 22.94], [6.36, 6.44, 21.14], [-0.11, 10.76, 20.7], [2.04, 2.12, 34.42], [-4.44, 6.44, 34.05], [2.04, 2.12, 32.22], [-4.44, 6.44, 30.72], [2.04, 2.12, 28.88], [-4.44, 6.44, 28.54], [2.04, 2.12, 26.62], [-4.44, 6.44, 26.28], [2.04, 2.12, 24.44], [-4.43, 6.44, 22.94], [2.03, 2.1, 21.03], [-4.43, 6.44, 20.72], [4.2, 4.28, 34.42], [-2.28, 8.6, 34.05], [4.2, 4.28, 32.22], [-2.28, 8.6, 30.72], [4.2, 4.28, 28.88], [-2.28, 8.6, 28.54], [4.2, 4.28, 26.62], [-2.28, 8.6, 26.28], [4.2, 4.28, 24.44], [-2.29, 8.61, 22.96], [4.22, 4.3, 21.05], [-2.29, 8.61, 20.79]], "relaxed_positions_A": [[-1.62, 4.86, 6.74], [-3.23, 6.48, 6.54], [3.24, 9.71, 8.93], [-1.62, 4.86, 8.9], [-1.62, 4.86, 11.2], [0.0, 3.24, 11.2], [-3.24, 3.24, 13.49], [-1.62, 4.86, 13.49], [-1.59, 4.88, 15.79], [-3.24, 3.24, 15.87], [-3.23, 3.25, 18.07], [-1.64, 4.84, 17.96], [-1.62, 8.1, 6.74], [-3.23, 9.72, 6.54], [-3.24, 6.48, 8.93], [-1.62, 8.1, 8.9], [-1.62, 8.1, 11.2], [0.0, 6.48, 11.2], [-3.24, 6.48, 13.49], [-1.62, 8.1, 13.49], [-1.58, 8.08, 15.79], [-3.24, 6.48, 15.87], [-3.28, 6.48, 18.13], [-1.64, 8.11, 17.96], [-4.86, 8.1, 6.74], [0.0, 3.24, 6.54], [-0.0, 12.95, 8.93], [-4.86, 8.1, 8.9], [1.62, 1.62, 11.2], [-3.24, 6.48, 11.2], [0.0, 0.0, 13.49], [1.62, 1.62, 13.49], [1.64, 1.64, 15.74], [-0.01, 12.95, 15.83], [-6.45, 6.49, 17.96], [-4.83, 8.12, 18.12], [1.62, 4.86, 6.74], [0.0, 6.48, 6.54], [-0.0, 3.24, 8.93], [1.62, 4.86, 8.9], [1.62, 4.86, 11.2], [3.24, 3.24, 11.2], [0.0, 3.24, 13.49], [1.62, 4.86, 13.49], [1.6, 4.89, 15.8], [0.0, 3.23, 15.88], [-0.0, 3.2, 18.16], [1.64, 4.83, 17.95], [1.62, 8.1, 6.74], [0.0, 9.72, 6.54], [-0.0, 6.48, 8.93], [1.62, 8.1, 8.9], [1.62, 8.1, 11.2], [3.24, 6.48, 11.2], [0.0, 6.48, 13.49], [1.62, 8.1, 13.49], [1.6, 8.07, 15.8], [-0.0, 6.48, 15.88], [0.01, 6.48, 18.35], [1.64, 8.12, 17.96], [-4.86, 4.86, 6.74], [-6.47, 6.48, 6.54], [-0.0, 9.71, 8.93], [-4.86, 4.86, 8.9], [1.62, 11.34, 11.2], [3.24, 9.72, 11.2], [0.0, 9.72, 13.49], [1.62, 11.34, 13.49], [1.63, 11.31, 15.75], [0.0, 9.73, 15.88], [-0.0, 9.75, 18.19], [1.64, 11.31, 18.11], [-1.62, 11.34, 6.74], [3.24, 6.48, 6.54], [-3.24, 9.71, 8.93], [-1.62, 11.33, 8.9], [4.86, 4.86, 11.2], [0.0, 9.72, 11.2], [3.24, 3.24, 13.49], [4.86, 4.86, 13.49], [4.83, 4.84, 15.77], [-3.24, 9.71, 15.87], [-3.24, 9.71, 18.07], [-1.64, 11.31, 18.07], [-1.62, 1.62, 6.74], [-3.23, 3.24, 6.54], [3.24, 6.48, 8.93], [-1.62, 1.62, 8.9], [4.86, 8.1, 11.2], [6.48, 6.48, 11.2], [3.24, 6.48, 13.49], [4.86, 8.1, 13.49], [4.83, 8.11, 15.76], [3.25, 6.48, 15.89], [3.27, 6.48, 18.22], [-1.64, 1.64, 18.08], [2.03, 10.75, 34.36], [2.04, 8.59, 34.0], [2.03, 10.75, 32.16], [2.03, 8.59, 30.66], [2.04, 10.76, 28.82], [2.04, 8.6, 28.48], [2.04, 10.76, 26.56], [2.04, 8.6, 26.22], [2.03, 10.76, 24.37], [2.05, 8.61, 22.9], [2.0, 10.81, 20.99], [2.06, 8.62, 20.76], [-2.28, 6.43, 34.36], [-2.28, 4.28, 34.0], [-2.28, 6.43, 32.16], [-2.29, 4.28, 30.66], [-2.28, 6.44, 28.82], [-2.28, 4.28, 28.48], [-2.28, 6.44, 26.56], [-2.28, 4.28, 26.22], [-2.29, 6.44, 24.37], [-2.29, 4.27, 22.88], [-2.23, 6.44, 21.02], [-2.31, 4.25, 20.71], [-0.12, 8.59, 34.36], [-0.12, 6.44, 34.0], [-0.13, 8.59, 32.16], [-0.13, 6.43, 30.66], [-0.12, 8.6, 28.82], [-0.12, 6.44, 28.48], [-0.12, 8.6, 26.56], [-0.12, 6.44, 26.22], [-0.12, 8.6, 24.37], [-0.12, 6.44, 22.9], [-0.12, 8.56, 21.02], [-0.11, 6.44, 20.61], [4.19, 8.59, 34.36], [4.19, 6.44, 34.0], [4.19, 8.59, 32.16], [4.19, 6.43, 30.66], [4.2, 8.6, 28.82], [4.2, 6.44, 28.48], [4.2, 8.6, 26.56], [4.2, 6.44, 26.22], [4.2, 8.59, 24.37], [4.2, 6.44, 22.85], [4.24, 8.57, 21.0], [4.15, 6.44, 20.61], [-0.12, 4.28, 34.36], [-0.12, 2.12, 34.0], [-0.13, 4.28, 32.16], [-0.13, 2.12, 30.66], [-0.12, 4.28, 28.82], [-0.12, 2.12, 28.48], [-0.12, 4.28, 26.56], [-0.12, 2.12, 26.22], [-0.12, 4.27, 24.37], [-0.12, 2.12, 22.85], [-0.12, 4.32, 21.02], [-0.12, 2.16, 20.63], [2.03, 6.43, 34.36], [2.04, 4.28, 34.0], [2.03, 6.43, 32.16], [2.03, 4.28, 30.66], [2.04, 6.44, 28.82], [2.04, 4.28, 28.48], [2.04, 6.44, 26.56], [2.04, 4.28, 26.22], [2.04, 6.44, 24.37], [2.05, 4.26, 22.9], [2.0, 6.44, 21.03], [2.06, 4.26, 20.75], [6.35, 6.43, 34.36], [-0.12, 10.75, 34.0], [6.35, 6.43, 32.16], [-0.13, 10.75, 30.66], [6.36, 6.44, 28.82], [-0.12, 10.76, 28.48], [6.36, 6.44, 26.56], [-0.12, 10.76, 26.22], [6.36, 6.44, 24.37], [-0.12, 10.76, 22.85], [6.34, 6.43, 20.98], [-0.12, 10.72, 20.62], [2.03, 2.12, 34.36], [-4.44, 6.44, 34.0], [2.03, 2.12, 32.16], [-4.45, 6.43, 30.66], [2.04, 2.12, 28.82], [-4.44, 6.44, 28.48], [2.04, 2.12, 26.56], [-4.44, 6.44, 26.22], [2.03, 2.12, 24.37], [-4.44, 6.44, 22.85], [2.0, 2.08, 20.98], [-4.4, 6.44, 20.64], [4.19, 4.28, 34.36], [-2.28, 8.59, 34.0], [4.19, 4.28, 32.16], [-2.29, 8.59, 30.66], [4.2, 4.28, 28.82], [-2.28, 8.6, 28.48], [4.2, 4.28, 26.56], [-2.28, 8.6, 26.22], [4.2, 4.28, 24.37], [-2.3, 8.61, 22.89], [4.24, 4.31, 21.0], [-2.31, 8.62, 20.72]], "largest_force_eV_per_A": 0.046}, "run_times": ["structure search with the learned potential PET-MAD and D3 (204 atoms): 129 s on 16 vCPUs (AMD EPYC).", "r²SCAN+rVV10 relaxation of a slab in our DFT code, 3 runs (96 to 204 atoms): 65 to 718 s each on 16 vCPUs (Intel Xeon).", "r²SCAN+rVV10 single point of a slab in our DFT code (204 atoms): 365 s on 60 vCPUs (AMD EPYC).", "r²SCAN+rVV10 single point of a slab in our DFT code, 2 runs (96 to 108 atoms): 89 to 183 s each on 16 vCPUs (Intel Xeon)."]}